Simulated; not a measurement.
{"formula": "Y2O2(SO4)", "space_group": "I-42m", "property": "relaxed structure and formation energy", "method": {"name": "r²SCAN", "program": "dft", "known_error": "On oxides and halides in our tests, it missed measured formation enthalpies by 0.07 eV per atom and volumes by 1% on average. Its competing phases and elements may have used any of our builds. Put on one zero, their energies agreed within 0.13 meV per atom in nine of ten, but about one magnetic run in fifty ended in another state."}, "notes": ["A learned potential took the relaxation's first steps, and DFT finished it. No distortion of lower symmetry was looked for, except any that an order of spins or orbitals brings, so the crystal may be unstable against one.", "The hull is built from a list of measured and predicted phases of these elements, in the same method. Most of those were relaxed by a learned potential and then loosely by DFT, which in a few left the potential's cell as it was.", "In our tests the cohesive energies of 22 transition metals missed by 0.4 eV per atom on average, and a compound carries its elements' errors in proportion.", "A label such as O1 counts that element's sites, in the structure's order.", "The gap in r²SCAN is typically 20 to 30% too narrow, by our tests."], "structure": {"cell": {"a": 4.005, "c": 14.234}, "sites": [["Y", "4e", 0, 0, 0.3239], ["S", "2a", 0, 0, 0], ["O", "4d", 0, 0.5, 0.25], ["O", "8i", 0.2092, 0.2092, 0.0613]], "relaxed_in": "r²SCAN", "before_relaxation": {"source": "a guess, made by putting other elements into another crystal's structure, and relaxing or resizing it with learned potentials", "space_group": "I-42m", "cell": {"a": 4.01, "c": 14.212}, "sites": [["Y", "4e", 0, 0, 0.3245], ["S", "2a", 0, 0, 0], ["O", "4d", 0, 0.5, 0.25], ["O", "8i", 0.2091, 0.2091, 0.0612]]}}, "values": {"formation_energy_eV_per_atom": -2.89, "energy_above_hull_meV_per_atom": 61, "cohesive_energy_eV_per_atom": 6.03, "band_gap_eV": 5.93, "gap_is_direct": false, "least_direct_gap_eV": 6.1, "density_g_per_cm3": 4.45, "volume_Å3_per_atom": 12.68, "magnetic_order": "none", "dimensions_of_bonding": 3, "is_polar": false, "nearest_neighbours_Å": {"S–O": 1.47, "Y–O": 2.26}, "neighbours": {"Y": "6 O (4 at 2.26 and 2 at 2.32 Å) [YO₆ trigonal prism]", "S": "4 O at 1.47 Å", "O1": "4 Y at 2.26 Å", "O2": "1 S at 1.47 Å and 1 Y at 2.32 Å"}, "shortest_distances_of_other_pairs_Å": {"Y–Y": 3.53}, "lowest_mixture_of_other_formulas": [{"formula": "Y2(SO4)3", "space_group": "Pbcn", "share_of_atoms": 0.63, "formation_energy_eV_per_atom": -2.321, "structure_is_from": "the Materials Project"}, {"formula": "Y2O3", "space_group": "Ia-3", "share_of_atoms": 0.37, "formation_energy_eV_per_atom": -3.871, "structure_is_from": "the Materials Project"}], "energy_above_that_mixture_meV_per_atom": 5}, "notes_on_the_results": {"notes": ["Through its 6 O, Y shares edges with 4 Y, and corners with 4 Y (Y–O–Y 125°) and 2 S. Through its 4 O, S shares corners with 4 Y.", "The formation energy is relative to hcp Y (ferromagnetic in r²SCAN, unlike the real metal; the moments lower that metal by about 40 meV per Y atom), orthorhombic S₈ and O₂ molecules.", "The crystal lies 61 meV per atom above another structure of this formula, one built by analogy with a form of La₂SO₆, in space group C2/c. That structure has a formation energy of −2.951 eV per atom and 11.8 Å³ per atom, and is listed with 18 atoms in its primitive cell. On its own mesh of k-points, that structure's gap is 5.9 eV in r²SCAN.", "The relaxed crystal is itself among the listed phases, one built by analogy with a form of Nd₂SO₆.", "No moments survive from a start with parallel spins.", "The band gap is indirect, from the zone-boundary point k = (0.5, 0.5, 0) to Γ. The least direct gap lies at Γ. Here k is in the reciprocal axes of the conventional cell."]}, "run_times": {"relaxation_and_ground_state": ["The learned potential PET-MAD, first guess at the structure, which DFT may not use (9 atoms): 16 s on 4 vCPUs (AMD EPYC).", "r²SCAN single point, 2 runs (9 atoms): 7 s (72 k-points, spin-polarised) and 13 s (400 k-points) on 4 vCPUs (AMD EPYC).", "r²SCAN relaxation (9 atoms, 72 k-points, 5 steps): 9 s on 4 vCPUs (AMD EPYC).", "r²SCAN single point with band energies, 2 runs (9 atoms, 72 k-points): 7 s (bands at 14 k-points) and 11 s (bands at 54 k-points) on 4 vCPUs (AMD EPYC).", "Together these used 4.2 vCPU-minutes."]}}